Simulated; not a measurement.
{"formula": "SrMgAg4Al2", "space_group": "R-3m", "property": "optical response and colour of a metal", "method": {"name": "r²SCAN", "program": "dft", "known_error": "In our tests on 21 metals, its reflectance near 633 nm missed the measured one by 4 percentage points in the median, but by 19 to 28 in copper, TiN and AuAl₂, and in an earlier test by 38 in VN."}, "notes": ["The spectrum is that of independent particles, without local fields or spin–orbit coupling. The free electrons' damping isn't calculated, but taken as 0.1 eV. The transitions between bands are smeared by 0.1 eV, and their lifetimes, which would smooth peaks and dips, are left out.", "A reflectance is a flat surface's at normal incidence, and the colour is that of its mirror reflection in daylight. They and ε are means over polarisations. The film is free-standing and has that mean ε, and the sunlight is AM1.5G. The sphere is far smaller than the wavelength, and a value for a range is a mean over photon energy. The dip is the lowest clear local minimum from 390 to 750 nm, and its place is only rough.", "r²SCAN puts the filled d bands of Ag too high, so any transitions from them begin too low, in a true metal by some tenths of an eV.", "The lowest plasmon is taken as the first energy at which ε₁ rises through zero with an ε₂ under 2, or under 5 if that zero is sharp. The strongest peak of energy loss can lie far higher. Over 8 eV ε₁ often grazes zero, so the plasmon can be many eV wide, and another zero could have counted. Its energy hasn't been tested against measurement."], "values": {"unscreened_plasma_energy_of_free_electrons_eV": 6.27, "least_unscreened_plasma_energy_over_polarisations_eV": 4.8, "polarisation_of_plasmon_and_onset": "across c", "lowest_plasmon_eV": 8.52, "interband_onset_eV": null, "reflectance_percent": {"450 nm": 53, "550 nm": 65, "633 nm": 80, "650 nm": 80}, "permittivity_at_633_nm": {"ε1": -12, "ε2": 8.5}, "dip_in_reflectance": {"wavelength_nm": 490, "reflectance_percent": 51}, "interband_ε2": {"0.5 eV": 65, "0.75 eV": 29, "1 eV": 25, "1.25 eV": 26, "1.5 eV": 14, "2 eV": 7.8, "3 eV": 10, "5 eV": 2.8}, "plasmonic_quality_−ε1/ε2_at_633_nm": 1.4, "colour_CIELAB": {"L*": 85, "a*": 9, "b*": 12, "C*": 15}, "sunlight_absorbed_by_an_opaque_piece_percent": 25, "daylight_through_a_10_nm_film_percent": 41, "width_of_hyperbolic_range_eV": 0.0, "absorption_of_a_small_sphere_in_water_um2_per_um3": {"400 to 700 nm": 26, "700 to 1350 nm": 2.5}, "mean_interband_ε2_from_800_to_2500_nm": 29}, "structure": {"cell": {"a": 4.528, "c": 27.852}, "sites": [["Sr", "3a", 0, 0, 0], ["Mg", "3b", 0, 0, 0.5], ["Ag", "6c", 0, 0, 0.1302], ["Ag", "6c", 0, 0, 0.4057], ["Al", "6c", 0, 0, 0.2379]], "relaxed_in": "r²SCAN", "starting_structure": "a calculated one from the Alexandria database"}, "ground_state": {"method": "r²SCAN", "program": "dft", "energy_above_hull_meV_per_atom": 96, "magnetic_order": "none"}, "notes_on_the_results": {"notes": ["The free electrons' plasma energy is 6.27 eV (6.9 across c and 4.8 along c). The plasmon is given for light polarised across c, where the crystal conducts best. With the transitions between bands, the lowest plasmon lies at 8.52 eV, where that polarisation's ε₁ rises through zero and ε₂, with the free electrons' part, is 1.5. By axis, the lowest plasmons are: none under 8 eV across c and 7.82 eV (a zero at 0.89 eV is too damped) along c.", "Up to 8 eV, the mean ε₂ of the transitions between bands has a local peak of 10 at 3.0 eV. For light polarised across c, the ε₂ of the transitions between bands is already over 1 at 0.3 eV, the lowest energy that is looked at, so no onset is given. A clear window, in which it stays under 1 just above the plasmon, is looked for only where the plasmon lies under 5 eV.", "At 633 nm, by axis, ε is −13 + 3.4i across c and −9.4 + 19i along c. Depending on the polarisation, it reflects 87% across c and 64% along c, a contrast of 23 points.", "Between 0.5 and 5 eV, a small sphere of it in water absorbs with its most prominent peak at 4.80 eV, where its cross-section for each volume is 143 μm² per μm³ and ε is −2.1 + 2.8i for the polarisation that absorbs most. The sphere's plasmon needs ε₁ near −3.5 and a small ε₂.", "From 0.90 eV to 1.20 eV, ε₁ is negative for one polarisation and positive for another, and that is the widest of several such stretches. But to count as hyperbolic it has to be larger in size than ε₂ in both, and no such range is 0.05 eV wide. Within that stretch it comes nearest at 1.00 eV, where ε is −58 + 29i across c and 12 + 29i along c."]}, "run_times": {"this_property": ["r²SCAN single point with independent-particle optics (8 atoms, 400 k-points, 106 bands, k·p interpolation between the k-points): 58 s on 4 vCPUs (AMD EPYC)."]}}